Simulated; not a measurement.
{"formula": "Sc2Nb4Ga3C3", "space_group": "C2/c", "property": "Bader charges", "method": {"name": "r²SCAN, with Bader's analysis of the density", "program": "our DFT code", "known_error": "In our tests on over 100 crystals, our DFT code's and VASP's mean charges of an element differed by 0.01 e in the median, and by about 0.3 e at most, in perchlorates, where our DFT code's match a calculation with all the electrons."}, "notes": ["A Bader charge is not an oxidation state: in a salt it's usually smaller, and in an alloy it also counts how the atoms share the space.", "Our own script averages the atoms' charges, and gives any maximum of the density on a bond between two like atoms of a non-metal or metalloid to those atoms.", "Electrons between the atoms, as in an electride, count as an atom's unless the density has a maximum there."], "values": {"mean_charges_e": {"Sc": 1.6, "Nb": 1.29, "Ga": -0.85, "C": -1.93}, "mean_basin_volumes_Å3": {"Sc": 11.0, "Nb": 14.0, "Ga": 21.9, "C": 12.6}}, "structure": {"cell": {"a": 9.571, "b": 5.518, "c": 14.131, "beta": 103.34}, "sites": [["Sc", "8f", 0.0452, 0.0801, 0.8988], ["Nb", "8f", 0.1118, 0.4082, 0.0835], ["Nb", "8f", 0.2258, 0.4202, 0.4165], ["Ga", "4e", 0, 0.4818, 0.25], ["Ga", "8f", 0.2172, 0.132, 0.2517], ["C", "4c", 0.25, 0.25, 0], ["C", "8f", 0.0844, 0.2531, 0.4999]], "relaxed_in": "r²SCAN", "starting_structure": "a calculated one from the Open Quantum Materials Database"}, "ground_state": {"method": "r²SCAN", "program": "our DFT code", "energy_above_hull_meV_per_atom": 0, "magnetic_order": "none"}, "run_times": {"this_property": ["Our DFT code, r²SCAN single point with Bader charges (24 atoms, 243 k-points): 72 s on 16 vCPUs (Intel Xeon)."]}}